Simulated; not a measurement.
{"formula": "ZnS", "space_group": "P6_3mc", "property": "quasiparticle band gap", "method": {"name": "G₀W₀ from r²SCAN, without phonons or spin–orbit coupling, but for the values that name the coupling", "program": "dft", "known_error": "In our tests on 44 semiconductors without heavy atoms, none an oxide, G₀W₀ from r²SCAN missed the measured band gap by 0.15 eV on average, and was more often too wide."}, "notes": ["For the gap with spin–orbit coupling, each band edge is moved as the coupling moves it in r²SCAN.", "Excitons absorb light below this gap: by some tens of meV in a covalent semiconductor, by up to several tenths of an eV in an oxide, and by 1 to 4 eV where molecular ions or separate groups, such as NO₂⁻ or VO₄³⁻, hold them.", "The DFT code gives the quasiparticle levels, and our own scripts extrapolate them in plane waves and k-points and interpolate them onto a denser mesh of k-points."], "values": {"band_gap_eV": 3.69, "gap_type": "direct", "valence_top_at": "Γ", "conduction_bottom_at": "Γ", "least_direct_gap_eV": 3.69, "numerical_error_eV": 0.06, "quasiparticle_weight_at_valence_top": 0.78, "quasiparticle_weight_at_conduction_bottom": 0.81, "gap_between_the_same_states_in_r²SCAN_eV": 2.73, "gap_between_the_same_states_with_bare_exchange_eV": 10.2, "band_gap_with_spin_orbit_eV": 3.67, "least_direct_gap_with_spin_orbit_eV": 3.67}, "measured": ["Measured: band gap 3.84 eV (6H)."], "structure": {"cell": {"a": 3.81, "c": 18.689}, "sites": [["Zn", "2a", 0, 0, 0], ["Zn", "2b", "1/3", "2/3", 0.1668], ["Zn", "2b", "1/3", "2/3", 0.8332], ["S", "2a", 0, 0, 0.1251], ["S", "2b", "1/3", "2/3", 0.2916], ["S", "2b", "1/3", "2/3", 0.9581]], "relaxed_in": "r²SCAN", "starting_structure": "a calculated one from the Materials Project"}, "ground_state": {"method": "r²SCAN", "program": "dft", "energy_above_hull_meV_per_atom": 0, "band_gap_eV": 2.73, "magnetic_order": "none"}, "notes_on_the_results": {"notes": ["On 25 k-points, with the screening and the empty bands cut off at 100 eV, G₀W₀'s gap is an unconverged 3.66 eV. Extrapolating the mesh, from 16 and 25 points, changes that by +0.02 eV. Extrapolating the basis, by runs with harder PAW files and cutoffs of up to 260 eV on a coarser mesh, and by a remainder that is fitted to higher cutoffs in small cells, changes it by +0.01 eV. The numerical error is about ±0.06 eV, mostly from the basis.", "Spin–orbit coupling changes r²SCAN's gap by under 0.02 eV."]}, "run_times": {"this_property": ["G₀W₀@r²SCAN quasiparticle energies with their ground state, 5 runs (12 atoms): from 15 s (4 k-points, 652 bands, 105 eV screening cutoff) to 74 s (25 k-points, 587 bands, 100 eV screening cutoff) on 4 vCPUs, summing to 2.8 min.", "G₀W₀@r²SCAN quasiparticle energies with their ground state (12 atoms, 4 k-points, 2,314 bands, 260 eV screening cutoff): 33 s on 16 vCPUs (AMD EPYC).", "r²SCAN single point with band energies (12 atoms, 72 k-points, bands at 6 k-points): 13 s on 4 vCPUs (AMD EPYC).", "r²SCAN+SOC single point with band energies (12 atoms, 72 k-points, with a search for the band edges over many further k-points): 13 s on 16 vCPUs (AMD EPYC).", "Together these used 24 vCPU-minutes."]}}